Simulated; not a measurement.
{"formula": "ZrNbAs", "space_group": "Pnma", "property": "optical response and colour of a metal", "method": {"name": "r²SCAN", "program": "dft", "known_error": "In our tests on 21 metals, its reflectance near 633 nm missed the measured one by 4 percentage points in the median, but by 19 to 28 in copper, TiN and AuAl₂, and in an earlier test by 38 in VN."}, "notes": ["The spectrum is that of independent particles, without local fields or spin–orbit coupling. The free electrons' damping isn't calculated, but taken as 0.1 eV. The transitions between bands are smeared by 0.1 eV, and their lifetimes, which would smooth peaks and dips, are left out.", "A reflectance is a flat surface's at normal incidence, and the colour is that of its mirror reflection in daylight. They and ε are means over polarisations. The film is free-standing and has that mean ε, and the sunlight is AM1.5G. The sphere is far smaller than the wavelength, and a value for a range is a mean over photon energy.", "The lowest plasmon is taken as the first energy at which ε₁ rises through zero with an ε₂ under 2, or under 5 if that zero is sharp. The strongest peak of energy loss can lie far higher. Over 8 eV ε₁ often grazes zero, so the plasmon can be many eV wide, and another zero could have counted. Its energy hasn't been tested against measurement."], "values": {"unscreened_plasma_energy_of_free_electrons_eV": 3.16, "least_unscreened_plasma_energy_over_polarisations_eV": 2.8, "polarisation_of_plasmon_and_onset": "along a", "lowest_plasmon_eV": 19.64, "interband_onset_eV": null, "reflectance_percent": {"450 nm": 49, "550 nm": 54, "633 nm": 54, "650 nm": 54}, "permittivity_at_633_nm": {"ε1": 4.1, "ε2": 24}, "interband_ε2": {"0.5 eV": 62, "0.75 eV": 43, "1 eV": 33, "1.25 eV": 26, "1.5 eV": 25, "2 eV": 23, "3 eV": 14, "5 eV": 10}, "colour_CIELAB": {"L*": 78, "a*": -1, "b*": 4, "C*": 4}, "sunlight_absorbed_by_an_opaque_piece_percent": 44, "daylight_through_a_10_nm_film_percent": 21, "width_of_hyperbolic_range_eV": 0.0, "absorption_of_a_small_sphere_in_water_um2_per_um3": {"400 to 700 nm": 14, "700 to 1350 nm": 4.8}, "mean_interband_ε2_from_800_to_2500_nm": 36}, "structure": {"cell": {"a": 7.045, "b": 3.645, "c": 8.539}, "sites": [["Zr", "4c", 0.0433, 0.25, 0.1676], ["Nb", "4c", 0.1343, 0.25, 0.5596], ["As", "4c", 0.2539, 0.25, 0.858]], "relaxed_in": "r²SCAN", "starting_structure": "a calculated one, made by putting other elements into a structure from the Materials Project or the Crystallography Open Database and relaxing it with the learned potential PET-OMat"}, "ground_state": {"method": "r²SCAN", "program": "dft", "energy_above_hull_meV_per_atom": 0, "magnetic_order": "none"}, "notes_on_the_results": {"notes": ["The free electrons' plasma energy is 3.16 eV (3.4 along a, 2.8 along b and 3.3 along c). The plasmon is given for light polarised along a, where the crystal conducts best. That polarisation's ε₁ first rises through zero at 1.32 eV, but with an ε₂ of 23 that is too damped to count as a plasmon. The lowest zero that is sharp, or has little loss, is the plasmon at 19.64 eV.", "For light polarised along a, the ε₂ of the transitions between bands is already over 1 at 0.3 eV, the lowest energy that is looked at, so no onset is given. A clear window, in which it stays under 1 just above the plasmon, is looked for only where the plasmon lies under 5 eV.", "The absorption of a small sphere of it in water has no strong, clear peak between 0.5 and 5 eV, but rises to 49 μm² per μm³ by 5 eV. The sphere's plasmon needs ε₁ near −3.5 and a small ε₂.", "From 5.35 eV to 6.85 eV, ε₁ is negative for one polarisation and positive for another, and that is the widest of several such stretches. But to count as hyperbolic it has to be larger in size than ε₂ in both, and no such range is 0.05 eV wide. Within that stretch it comes nearest at 5.81 eV, where ε is −0.63 + 9.3i along a, −1.9 + 8.1i along b and 1.9 + 7.8i along c."]}, "run_times": {"this_property": ["r²SCAN single point with independent-particle optics (12 atoms, 280 k-points, 140-point k-mesh for the optics, 187 bands, k·p interpolation between the k-points): 2.7 min on 4 vCPUs (AMD EPYC)."]}}